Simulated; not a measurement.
{"formula": "IrAg2Zn5", "space_group": "I4/mmm", "property": "plasma frequency and Fermi velocity", "method": {"name": "r²SCAN", "program": "The DFT code and BoltzTraP2 26.3.1", "known_error": "In our tests on 28 metals, its plasma frequencies missed the measured ones by 13% in the median and were mostly too high, most of all in the magnets Fe and FeSn, at 1.7 and 2.6 times the measured."}, "notes": ["BoltzTraP2 interpolated the bands from 1066 irreducible k-points. The sums over the Fermi surface are at 300 K, without spin–orbit coupling. The plasma frequency is Drude's, unscreened. All electrons are taken to have one mean free path λ, which isn't calculated. Correlations that make electrons heavier are left out."], "values": {"plasma_frequency_eV": 6.17, "rms_fermi_velocity_1e5_m_per_s": 9.08, "resistivity_times_mean_free_path_1e-16_ohm_m2": 12.2, "lowest_plasma_frequency_eV": 4.65, "highest_plasma_frequency_eV": 6.81, "resistivity_times_mean_free_path_along_best_axis_1e-16_ohm_m2": 10.1, "resistivity_times_mean_free_path_along_worst_axis_1e-16_ohm_m2": 20.3}, "structure": {"cell": {"a": 3.968, "c": 14.799}, "sites": [["Ir", "2a", 0, 0, 0], ["Ag", "4e", 0, 0, 0.245], ["Zn", "2b", 0, 0, 0.5], ["Zn", "8g", 0, 0.5, 0.1175]], "relaxed_in": "r²SCAN", "starting_structure": "a calculated one from the Alexandria database"}, "ground_state": {"method": "r²SCAN", "program": "dft", "energy_above_hull_meV_per_atom": 33, "magnetic_order": "none"}, "notes_on_the_results": {"notes": ["The plasma frequency is 6.81 eV in the ab plane and 4.65 along c, with a root mean square of 6.17. On their own k-mesh, these sums have 0.26 states per eV and atom at the Fermi level.", "The resistivity times λ is 10.1 × 10⁻¹⁶ Ω m² in the ab plane and 20.3 along c, with a harmonic mean of 12.2."]}, "run_times": {"this_property": ["r²SCAN single point with band energies, 2 runs (8 atoms, 400 k-points): 20 s (bands at 87 k-points) and 28 s (bands at 161 k-points) on 4 vCPUs (Intel Xeon).", "r²SCAN single point with band energies, 5 runs (8 atoms, 400 k-points): from 8 s (bands at 320 k-points) to 17 s (bands at 1,066 k-points) on 16 vCPUs (AMD EPYC), summing to 57 s.", "BoltzTraP2, band interpolation and Boltzmann transport, 4 runs (8 atoms, 5 bands): from 9 s (87 irreducible k-points) to 19 s (1,066 irreducible k-points) on 4 vCPUs (AMD EPYC), summing to 55 s.", "Together these used 22 vCPU-minutes."]}}